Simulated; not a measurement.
{"formula": "MnSiON", "space_group": "Pca2_1", "property": "altermagnetism and spin splitting", "method": {"name": "r²SCAN", "program": "dft", "known_error": "Its classing of a given order agreed with a second analysis for all 137 antiferromagnets in our tests, so it is as sure as the calculated order and structure."}, "notes": ["The remaining notes are on the crystal's structure and ground state.", "r²SCAN can give a metal moments that are too large, or that the real one lacks, and can choose the wrong order."], "caution": "The crystal's structure or ground state is in some doubt; see the notes after the results.", "values": {"is_altermagnet": false, "largest_spin_moment_within_a_sphere_μB": 3.6, "best_other_order_less_best_altermagnet_meV_per_magnetic_atom": -0.7}, "structure": {"cell": {"a": 6.37, "b": 6.754, "c": 4.165}, "sites": [["Mn", "4a", 0.109, 0.1138, 0], ["Si", "4a", 0.0922, 0.6476, 0.0721], ["O", "4a", 0.0731, 0.4306, 0.876], ["N", "4a", 0.0645, 0.1445, 0.4826]], "relaxed_in": "r²SCAN", "starting_structure": "a calculated one from the Open Quantum Materials Database"}, "ground_state": {"method": "r²SCAN", "program": "dft", "energy_above_hull_meV_per_atom": 548, "magnetic_order": "antiferromagnetic"}, "notes_on_the_results": {"notes": ["In the calculated order, spins are opposed in all of the Mn–Mn pairs at 2.75 Å and in all at 2.94 Å. The real crystal's pattern can be another.", "It isn't an altermagnet, since a translation takes one spin's atoms to the other's, which makes the two spins' bands the same at every k-point. Of the orders that were searched, the best altermagnet lies within 4 meV per Mn of it, which is too close to rank. The two oppose about the same shares of the near pairs of spins, so a list of orders by those shares may show them as one.", "The remaining notes are on the crystal's structure and ground state.", "Started from a learned potential's guess instead, DFT relaxes the crystal into another form, with space group Pca2_1 and 13.12 Å³ per atom, which is 50 meV per atom lower, and which the energy above the hull doesn't count.", "The ground state's bands, in r²SCAN, touch or overlap only slightly, and that functional can close a real gap."]}}